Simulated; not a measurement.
{"pair": "Ne–Hf", "atomic_numbers": [10, 72], "series": ["Short-range repulsion between Ne and another atom", "Short-range repulsion between Hf and another atom"], "about": "The energy of two neutral atoms as they're pushed together, over that of the separate atoms in the same method. It sets how an ion scatters and slows in plasma etching, sputtering and implantation. Each value is that of the lowest electronic state found with the nuclei at rest. A real collision can be too fast to stay in that state, and can eject electrons, and in a solid the neighbours change the last few eV.", "method": "All-electron calculations in PySCF, spin-unrestricted, with scalar relativity (spin-free X2C), Gaussian nuclei, density fitting and no spin–orbit coupling. The basis is Dyall's uncontracted all-electron triple-zeta one, to which we added even-tempered diffuse functions, and d and f functions in its gaps. It has no counterpoise correction. Of the functionals, r²SCAN is the main one, and only ωB97M-V has a term for dispersion.", "search": "At each distance r²SCAN searched the spins and the numbers of filled σ, π, δ and φ orbitals, in the like double-zeta basis, with real orbitals and the symmetry C2v. It moved one electron at a time, tried the neighbouring distances' configurations and orbitals, and tried opposite spins on the two atoms. The other methods ranked up to twelve of its configurations within 2 eV of its lowest, in that basis. Its own lowest few and each of theirs were then run in the triple-zeta basis, where each method gives its lowest. They all start from r²SCAN's orbitals, so they can miss a state that it puts higher or lacks, as where Hartree–Fock would part the two spins further, or slide into another of the same symmetry. No solution's stability was tested, so one may be a saddle point, and too high. For each free atom, up to eight within 2 eV were run in every method. A d-block atom was also run from every high-spin filling of its s and d orbitals, and of their hybrids. Under about 100 eV, Hartree–Fock then made a like search of its own for the pair, and gives the lower of its two results. MP2 and CCSD(T) weren't run on that search's states.", "correlated_methods": "CCSD(T) is unrestricted MP2 in the triple-zeta basis, plus the difference between CCSD(T) and MP2 in the double-zeta one, without its highest empty orbitals. For the pair it's the lowest over the configurations that are lowest in r²SCAN, ωB97M-V or MP2. A run with an amplitude over 0.6 has broken down, and isn't counted, for the pair or for an atom. CCSD(T) also needs the same Hartree–Fock determinant in both bases. So under 100 eV it isn't given where a jump in the difference between their MP2 correlation energies suggests otherwise, as at about 0.2% of points. MP2 and CCSD(T) correlate the outer 34 of the 82 electrons, and are given only at distances where a gap still lies between those and the rest. In MP2 tests of four heavy pairs that freeze shallow shells, that raised the repulsion by up to 4% at 20 to 110 eV, and by up to 16% at a few eV.", "formulas": "ZBL, Kr–C and Molière aren't calculations of this pair. They're the general screened Coulomb formulas that simulators of sputtering and implantation use, with the last two on Firsov's screening length, as in SDTrimSP's manual (Mutzke et al., report IPP 2019-02).", "numerical_checks": "A sample of 89 pairs was searched again, about twice as widely. Atoms with open d shells are the hardest to search, and there is one such atom in 39 of those pairs, and two in 14. Of the sample's 1845 distances, the second search was over 0.05 eV lower at 5 (at worst by 0.08 eV, for Mg–La at 2.2 Å, or 4% of its energy of 2.11 eV), and the first at 4 (at worst by 0.12 eV, for Br–Zr at 2 Å, or 7.1% of its energy of -1.67 eV). At 24 test geometries of 12 pairs, a much finer grid, exact integrals on the same density, and dropping fewer nearly dependent functions each moved r²SCAN's repulsion by at most 0.004 eV, and at most 0.7%.", "lab_check": "This sort of pair hasn't been checked against measurements, which we have only for pairs of noble gases. Pairs of noble gases missed our check against 26 curves of 14 pairs, which were fitted to the scattering of fast beams between 1954 and 1974, and mostly come from one review (Leonas, Sov. Phys. Usp. 15, 266 (1973)). At the middles of those curves, from 0.4 to 78 eV, r²SCAN's closest approach is off by a mean 5.4% (the mark was 5%, the signed mean is +3.7% and the worst 13%), CCSD(T)'s by 5.4% and the ZBL formula's by 9.7%. In its changes between pairs, of a mean 0.61 Å, r²SCAN is off by 21% (the mark was a third), with the right sign in 219 of the 222 over 0.1 Å.", "doubts": ["All the methods lack spin–orbit coupling, which is strong in Hf. In rough tests of six pairs with W, Pt, Pb or Bi (smeared r²SCAN without spin, in the double-zeta basis), it raised the repulsion by 8 to 48% at 2 to 5 eV, and moved it by up to 5% near 35 eV, and by at most 0.6% over 200 eV. So the last few eV are probably too low, and the free atom's spin needn't be the real one's.", "Some of these results are doubtful; see the notes after them."], "free_atoms_in_r²SCAN": {"Ne": {"spin": 0, "highest_filled_level_eV": -13.97}, "Hf": {"spin": 2, "highest_filled_level_eV": -3.78}}, "energies_eV": [{"distance_Å": 0.25, "r²SCAN": 6889.7, "LDA": 6881.0, "PBE0": 6888.1, "ωB97M-V": 6891.1, "Hartree–Fock": 6885.3, "MP2": 6886.2, "CCSD(T)": 6886.5, "ZBL": 7619.8, "Kr–C": 7195.7, "Molière": 7225.9}, {"distance_Å": 0.3, "r²SCAN": 4440.7, "LDA": 4432.6, "PBE0": 4439.8, "ωB97M-V": 4442.8, "Hartree–Fock": 4441.1, "MP2": 4437.7, "CCSD(T)": 4439.3, "ZBL": 4948.5, "Kr–C": 4679.7, "Molière": 4874.2}, {"distance_Å": 0.35, "r²SCAN": 2941.1, "LDA": 2934.6, "PBE0": 2940.3, "ωB97M-V": 2942.6, "Hartree–Fock": 2940.6, "MP2": 2936.6, "CCSD(T)": 2938.3, "ZBL": 3353.8, "Kr–C": 3169.9, "Molière": 3440.3}, {"distance_Å": 0.4, "r²SCAN": 2022.0, "LDA": 2016.3, "PBE0": 2021.4, "ωB97M-V": 2023.3, "Hartree–Fock": 2022.0, "MP2": 2017.4, "CCSD(T)": 2019.3, "ZBL": 2350.2, "Kr–C": 2215.3, "Molière": 2506.6}, {"distance_Å": 0.45, "r²SCAN": 1437.2, "LDA": 1431.9, "PBE0": 1436.8, "ωB97M-V": 1438.5, "Hartree–Fock": 1438.3, "MP2": 1432.9, "CCSD(T)": 1435.1, "ZBL": 1691.7, "Kr–C": 1587.4, "Molière": 1868.4}, {"distance_Å": 0.5, "r²SCAN": 1044.9, "LDA": 1039.9, "PBE0": 1044.6, "ωB97M-V": 1046.2, "Hartree–Fock": 1047.0, "MP2": 1041.0, "CCSD(T)": 1043.3, "ZBL": 1244.7, "Kr–C": 1161.3, "Molière": 1416.4}, {"distance_Å": 0.6, "r²SCAN": 570.1, "LDA": 565.9, "PBE0": 570.0, "ωB97M-V": 571.4, "Hartree–Fock": 573.2, "MP2": 566.6, "CCSD(T)": 569.1, "ZBL": 709.7, "Kr–C": 653.6, "Molière": 843.4}, {"distance_Å": 0.7, "r²SCAN": 322.2, "LDA": 319.0, "PBE0": 322.4, "ωB97M-V": 323.6, "Hartree–Fock": 324.8, "MP2": 319.3, "CCSD(T)": 321.7, "ZBL": 426.3, "Kr–C": 387.5, "Molière": 518.9}, {"distance_Å": 0.8, "r²SCAN": 190.7, "LDA": 188.2, "PBE0": 190.9, "ωB97M-V": 191.8, "Hartree–Fock": 192.4, "MP2": 188.9, "CCSD(T)": 190.6, "ZBL": 266.2, "Kr–C": 238.9, "Molière": 326.4}, {"distance_Å": 0.9, "r²SCAN": 117.9, "LDA": 115.7, "PBE0": 118.1, "ωB97M-V": 118.7, "Hartree–Fock": 119.8, "MP2": 117.1, "CCSD(T)": 118.0, "ZBL": 171.3, "Kr–C": 151.6, "Molière": 208.7}, {"distance_Å": 1.0, "r²SCAN": 75.31, "LDA": 73.35, "PBE0": 75.56, "ωB97M-V": 76.07, "Hartree–Fock": 77.5, "MP2": 74.86, "CCSD(T)": 75.52, "ZBL": 112.9, "Kr–C": 98.42, "Molière": 135.2}, {"distance_Å": 1.1, "r²SCAN": 48.71, "LDA": 46.95, "PBE0": 48.99, "ωB97M-V": 49.42, "Hartree–Fock": 51.05, "MP2": 48.5, "CCSD(T)": 49.12, "ZBL": 76.03, "Kr–C": 64.97, "Molière": 88.42}, {"distance_Å": 1.2, "r²SCAN": 31.47, "LDA": 29.93, "PBE0": 31.76, "ωB97M-V": 32.11, "Hartree–Fock": 33.69, "MP2": 31.43, "CCSD(T)": 31.94, "ZBL": 52.13, "Kr–C": 43.45, "Molière": 58.32}, {"distance_Å": 1.3, "r²SCAN": 20.25, "LDA": 18.94, "PBE0": 20.52, "ωB97M-V": 20.79, "Hartree–Fock": 22.18, "MP2": 20.34, "CCSD(T)": 20.69, "ZBL": 36.34, "Kr–C": 29.36, "Molière": 38.74}, {"distance_Å": 1.4, "r²SCAN": 13.02, "LDA": 11.93, "PBE0": 13.28, "ωB97M-V": 13.47, "Hartree–Fock": 14.61, "MP2": 13.2, "CCSD(T)": 13.4, "ZBL": 25.72, "Kr–C": 20.0, "Molière": 25.89}, {"distance_Å": 1.5, "r²SCAN": 8.424, "LDA": 7.522, "PBE0": 8.656, "ωB97M-V": 8.784, "Hartree–Fock": 9.701, "MP2": 8.686, "CCSD(T)": 8.748, "ZBL": 18.46, "Kr–C": 13.72, "Molière": 17.39}, {"distance_Å": 1.6, "r²SCAN": 5.544, "LDA": 4.794, "PBE0": 5.745, "ωB97M-V": 5.822, "Hartree–Fock": 6.545, "MP2": 5.853, "CCSD(T)": 5.813, "ZBL": 13.42, "Kr–C": 9.461, "Molière": 11.73}, {"distance_Å": 1.8, "r²SCAN": 2.426, "LDA": 1.992, "PBE0": 2.62, "ωB97M-V": 2.674, "Hartree–Fock": 3.146, "MP2": 2.684, "CCSD(T)": 2.705, "ZBL": 7.342, "Kr–C": 4.559, "Molière": 5.4}, {"distance_Å": 2.0, "r²SCAN": 1.145, "LDA": 0.857, "PBE0": 1.306, "ωB97M-V": 1.316, "Hartree–Fock": 1.66, "MP2": 1.351, "CCSD(T)": 1.344, "ZBL": 4.176, "Kr–C": 2.227, "Molière": 2.517}, {"distance_Å": 2.2, "r²SCAN": 0.628, "LDA": 0.376, "PBE0": 0.741, "ωB97M-V": 0.733, "Hartree–Fock": 1.004, "MP2": 0.787, "CCSD(T)": 0.762, "ZBL": 2.452, "Kr–C": 1.1, "Molière": 1.185}, {"distance_Å": 2.4, "r²SCAN": 0.378, "LDA": 0.172, "PBE0": 0.455, "ωB97M-V": 0.432, "Hartree–Fock": 0.667, "MP2": 0.503, "CCSD(T)": 0.478, "ZBL": 1.476, "Kr–C": 0.548, "Molière": 0.562}, {"distance_Å": 2.6, "r²SCAN": 0.231, "LDA": 0.083, "PBE0": 0.29, "ωB97M-V": 0.273, "Hartree–Fock": 0.46, "MP2": 0.327, "CCSD(T)": 0.311, "ZBL": 0.906, "Kr–C": 0.275, "Molière": 0.269}, {"distance_Å": 2.8, "r²SCAN": 0.151, "LDA": 0.036, "PBE0": 0.179, "ωB97M-V": 0.17, "Hartree–Fock": 0.318, "MP2": 0.209, "CCSD(T)": 0.2, "ZBL": 0.565, "Kr–C": 0.139, "Molière": 0.129}, {"distance_Å": 3.0, "r²SCAN": 0.099, "LDA": -0.002, "PBE0": 0.106, "ωB97M-V": 0.097, "Hartree–Fock": 0.217, "MP2": 0.128, "CCSD(T)": 0.123, "ZBL": 0.356, "Kr–C": 0.07, "Molière": 0.062}, {"distance_Å": 3.25, "r²SCAN": 0.051, "LDA": -0.024, "PBE0": 0.051, "ωB97M-V": 0.043, "Hartree–Fock": 0.131, "MP2": 0.065, "CCSD(T)": 0.063, "ZBL": 0.203, "Kr–C": 0.03, "Molière": 0.025}], "closest_approach": {"about": "The turning point of a head-on collision with that energy in the centre-of-mass frame, by interpolating each method's energies.", "values": [{"energy_eV": 1, "distance_Å": {"r²SCAN": 2.042, "LDA": 1.963, "PBE0": 2.09, "ωB97M-V": 2.09, "Hartree–Fock": 2.202, "MP2": 2.106, "CCSD(T)": 2.099, "ZBL": 2.559, "Kr–C": 2.227, "Molière": 2.245}, "formulas'_errors_in_%_of_r²SCAN's_distance": {"ZBL": 25.3, "Kr–C": 9.1, "Molière": 10.0}, "of_the_methods_but_Hartree–Fock": {"spread_in_%_of_r²SCAN's_distance": 7.0, "against_ZBL": "all stop the atoms closer together"}}, {"energy_eV": 3, "distance_Å": {"r²SCAN": 1.747, "LDA": 1.706, "PBE0": 1.764, "ωB97M-V": 1.769, "Hartree–Fock": 1.814, "MP2": 1.77, "CCSD(T)": 1.772, "ZBL": 2.123, "Kr–C": 1.916, "Molière": 1.954}, "formulas'_errors_in_%_of_r²SCAN's_distance": {"ZBL": 21.5, "Kr–C": 9.7, "Molière": 11.8}, "of_the_methods_but_Hartree–Fock": {"spread_in_%_of_r²SCAN's_distance": 3.8, "against_ZBL": "all stop the atoms closer together"}}, {"energy_eV": 10, "distance_Å": {"r²SCAN": 1.46, "LDA": 1.438, "PBE0": 1.466, "ωB97M-V": 1.469, "Hartree–Fock": 1.492, "MP2": 1.466, "CCSD(T)": 1.468, "ZBL": 1.696, "Kr–C": 1.585, "Molière": 1.641}, "formulas'_errors_in_%_of_r²SCAN's_distance": {"ZBL": 16.1, "Kr–C": 8.5, "Molière": 12.4}, "of_the_methods_but_Hartree–Fock": {"spread_in_%_of_r²SCAN's_distance": 2.1, "against_ZBL": "all stop the atoms closer together"}}, {"energy_eV": 30, "distance_Å": {"r²SCAN": 1.211, "LDA": 1.2, "PBE0": 1.213, "ωB97M-V": 1.216, "Hartree–Fock": 1.228, "MP2": 1.211, "CCSD(T)": 1.214, "ZBL": 1.355, "Kr–C": 1.294, "Molière": 1.363}, "formulas'_errors_in_%_of_r²SCAN's_distance": {"ZBL": 11.9, "Kr–C": 6.9, "Molière": 12.6}, "of_the_methods_but_Hartree–Fock": {"spread_in_%_of_r²SCAN's_distance": 1.3, "against_ZBL": "all stop the atoms closer together"}}, {"energy_eV": 100, "distance_Å": {"r²SCAN": 0.936, "LDA": 0.932, "PBE0": 0.937, "ωB97M-V": 0.938, "Hartree–Fock": 0.941, "MP2": 0.935, "CCSD(T)": 0.936, "ZBL": 1.03, "Kr–C": 0.996, "Molière": 1.071}, "formulas'_errors_in_%_of_r²SCAN's_distance": {"ZBL": 10.0, "Kr–C": 6.4, "Molière": 14.4}, "of_the_methods_but_Hartree–Fock": {"spread_in_%_of_r²SCAN's_distance": 0.7, "against_ZBL": "all stop the atoms closer together"}}, {"energy_eV": 300, "distance_Å": {"r²SCAN": 0.713, "LDA": 0.711, "PBE0": 0.713, "ωB97M-V": 0.714, "Hartree–Fock": 0.715, "MP2": 0.711, "CCSD(T)": 0.713, "ZBL": 0.774, "Kr–C": 0.752, "Molière": 0.819}, "formulas'_errors_in_%_of_r²SCAN's_distance": {"ZBL": 8.5, "Kr–C": 5.5, "Molière": 14.8}, "of_the_methods_but_Hartree–Fock": {"spread_in_%_of_r²SCAN's_distance": 0.4, "against_ZBL": "all stop the atoms closer together"}}, {"energy_eV": 1000, "distance_Å": {"r²SCAN": 0.507, "LDA": 0.506, "PBE0": 0.507, "ωB97M-V": 0.507, "Hartree–Fock": 0.507, "MP2": 0.506, "CCSD(T)": 0.507, "ZBL": 0.538, "Kr–C": 0.525, "Molière": 0.566}, "formulas'_errors_in_%_of_r²SCAN's_distance": {"ZBL": 6.1, "Kr–C": 3.6, "Molière": 11.7}, "of_the_methods_but_Hartree–Fock": {"spread_in_%_of_r²SCAN's_distance": 0.2, "against_ZBL": "all stop the atoms closer together"}}, {"energy_eV": 3000, "distance_Å": {"r²SCAN": 0.3475, "LDA": 0.3472, "PBE0": 0.3474, "ωB97M-V": 0.3475, "Hartree–Fock": 0.3475, "MP2": 0.3473, "CCSD(T)": 0.3474, "ZBL": 0.3652, "Kr–C": 0.3574, "Molière": 0.3711}, "formulas'_errors_in_%_of_r²SCAN's_distance": {"ZBL": 5.1, "Kr–C": 2.9, "Molière": 6.8}, "of_the_methods_but_Hartree–Fock": {"spread_in_%_of_r²SCAN's_distance": 0.1, "against_ZBL": "all stop the atoms closer together"}}]}, "momentum_transfer_cross_section": {"about": "The classical scattering integral of 1 − cos θ over the impact area, at that energy in the centre-of-mass frame, by our own quadrature. A calculated curve counts only where it's positive, so the pair's attraction is left out. The nuclear stopping is the energy that the moving atom loses to one at rest, integrated over the impact area, and so is that area times half its loss in a head-on collision. It's for the elements' mean masses, and leaves out electronic stopping.", "values": [{"energy_eV": 100, "area_Å²": {"r²SCAN": 3.25, "LDA": 3.21, "PBE0": 3.25, "ωB97M-V": 3.26, "Hartree–Fock": 3.3, "MP2": 3.24, "CCSD(T)": 3.25, "ZBL": 3.95, "Kr–C": 3.68, "Molière": 4.19}, "formulas'_errors_in_%_of_r²SCAN's_area": {"ZBL": 21.5, "Kr–C": 13.2, "Molière": 29.0}, "nuclear_stopping": {"Ne on Hf": {"energy_in_the_laboratory_eV": 111, "eV_Å²": {"r²SCAN": 66.0, "ZBL": 80.2}}, "Hf on Ne": {"energy_in_the_laboratory_eV": 985, "eV_Å²": {"r²SCAN": 584.0, "ZBL": 709.0}}}}, {"energy_eV": 300, "area_Å²": {"r²SCAN": 1.93, "LDA": 1.92, "PBE0": 1.93, "ωB97M-V": 1.93, "Hartree–Fock": 1.94, "MP2": 1.92, "CCSD(T)": 1.93, "ZBL": 2.3, "Kr–C": 2.17, "Molière": 2.55}, "formulas'_errors_in_%_of_r²SCAN's_area": {"ZBL": 19.1, "Kr–C": 12.3, "Molière": 32.1}, "nuclear_stopping": {"Ne on Hf": {"energy_in_the_laboratory_eV": 334, "eV_Å²": {"r²SCAN": 118.0, "ZBL": 140.0}}, "Hf on Ne": {"energy_in_the_laboratory_eV": 2954, "eV_Å²": {"r²SCAN": 1040.0, "ZBL": 1240.0}}}}, {"energy_eV": 1000, "area_Å²": {"r²SCAN": 1.01, "LDA": 1.01, "PBE0": 1.01, "ωB97M-V": 1.02, "Hartree–Fock": 1.02, "MP2": 1.01, "CCSD(T)": 1.01, "ZBL": 1.16, "Kr–C": 1.1, "Molière": 1.3}, "formulas'_errors_in_%_of_r²SCAN's_area": {"ZBL": 14.2, "Kr–C": 8.6, "Molière": 28.4}, "nuclear_stopping": {"Ne on Hf": {"energy_in_the_laboratory_eV": 1113, "eV_Å²": {"r²SCAN": 206.0, "ZBL": 235.0}}, "Hf on Ne": {"energy_in_the_laboratory_eV": 9845, "eV_Å²": {"r²SCAN": 1820.0, "ZBL": 2080.0}}}}, {"energy_eV": 3000, "area_Å²": {"r²SCAN": 0.504, "LDA": 0.503, "PBE0": 0.504, "ωB97M-V": 0.504, "Hartree–Fock": 0.504, "MP2": 0.503, "CCSD(T)": 0.503, "ZBL": 0.562, "Kr–C": 0.538, "Molière": 0.605}, "formulas'_errors_in_%_of_r²SCAN's_area": {"ZBL": 11.5, "Kr–C": 6.7, "Molière": 20.1}, "nuclear_stopping": {"Ne on Hf": {"energy_in_the_laboratory_eV": 3339, "eV_Å²": {"r²SCAN": 307.0, "ZBL": 342.0}}, "Hf on Ne": {"energy_in_the_laboratory_eV": 29535, "eV_Å²": {"r²SCAN": 2720.0, "ZBL": 3030.0}}}}]}, "electronic_states": {"about": "In r²SCAN. The screening is the energy as a share of the bare nuclei's repulsion. The spin is the excess of electrons with one spin over those with the other, or 2S. Where S² is well over S(S + 1), the determinant mixes several spin states, and its spin needn't be the true ground state's. Other methods' spins are given where their lowest configuration's differs. A dipole is positive if the second atom's end is. The next configuration's energy is over the lowest's, and is given only where one that was run lies within 1 eV. It has to differ in its numbers of σ, π, δ or φ electrons, or of doubly filled orbitals.", "values": [{"distance_Å": 0.25, "screening": 0.166, "electrons": "30 σ, 32 π, 16 δ, 4 φ", "spin": 0, "S²": 0.0, "highest_filled_level_eV": -3.8, "dipole_D": -3.34, "next_configuration_eV": 0.81, "starts_tried": 7}, {"distance_Å": 0.3, "screening": 0.128, "electrons": "30 σ, 32 π, 16 δ, 4 φ", "spin": 0, "S²": 0.0, "highest_filled_level_eV": -4.4, "dipole_D": -0.99, "starts_tried": 8}, {"distance_Å": 0.35, "screening": 0.0993, "electrons": "30 σ, 32 π, 16 δ, 4 φ", "spin": 0, "S²": 0.0, "highest_filled_level_eV": -5.53, "dipole_D": 1.7, "starts_tried": 6}, {"distance_Å": 0.4, "screening": 0.078, "electrons": "30 σ, 32 π, 16 δ, 4 φ", "spin": 0, "S²": 0.0, "highest_filled_level_eV": -5.94, "dipole_D": 1.92, "starts_tried": 5}, {"distance_Å": 0.45, "screening": 0.0624, "electrons": "30 σ, 32 π, 16 δ, 4 φ", "spin": 0, "S²": 0.0, "highest_filled_level_eV": -5.1, "dipole_D": 1.92, "starts_tried": 5}, {"distance_Å": 0.5, "screening": 0.0504, "electrons": "30 σ, 32 π, 16 δ, 4 φ", "spin": 0, "S²": 0.0, "highest_filled_level_eV": -4.32, "dipole_D": 1.78, "starts_tried": 12}, {"distance_Å": 0.6, "screening": 0.033, "electrons": "30 σ, 32 π, 16 δ, 4 φ", "spin": 0, "S²": 0.0, "highest_filled_level_eV": -2.97, "dipole_D": 0.92, "starts_tried": 14}, {"distance_Å": 0.7, "screening": 0.0218, "electrons": "31 σ, 32 π, 15 δ, 4 φ", "spin": 2, "S²": 2.0, "highest_filled_level_eV": -3.17, "dipole_D": -3.33, "spin_in_other_methods": {"LDA": 0, "MP2": 0}, "next_configuration_eV": 0.29, "starts_tried": 19}, {"distance_Å": 0.8, "screening": 0.0147, "electrons": "31 σ, 32 π, 15 δ, 4 φ", "spin": 2, "S²": 2.0, "highest_filled_level_eV": -2.97, "dipole_D": -2.81, "spin_in_other_methods": {"Hartree–Fock": 4}, "next_configuration_eV": 0.24, "starts_tried": 22}, {"distance_Å": 0.9, "screening": 0.0102, "electrons": "32 σ, 32 π, 14 δ, 4 φ", "spin": 0, "S²": 1.01, "highest_filled_level_eV": -4.12, "dipole_D": -2.82, "spin_in_other_methods": {"LDA": 2, "PBE0": 2, "ωB97M-V": 2, "Hartree–Fock": 4, "MP2": 2, "CCSD(T)": 2}, "next_configuration_eV": 0.73, "starts_tried": 20}, {"distance_Å": 1.0, "screening": 0.00726, "electrons": "32 σ, 32 π, 14 δ, 4 φ", "spin": 0, "S²": 1.01, "highest_filled_level_eV": -3.69, "dipole_D": -2.62, "spin_in_other_methods": {"LDA": 2, "PBE0": 2, "ωB97M-V": 2, "Hartree–Fock": 2, "MP2": 2, "CCSD(T)": 2}, "next_configuration_eV": 0.72, "starts_tried": 18}, {"distance_Å": 1.1, "screening": 0.00517, "electrons": "32 σ, 32 π, 14 δ, 4 φ", "spin": 0, "S²": 1.01, "highest_filled_level_eV": -3.21, "dipole_D": -2.23, "spin_in_other_methods": {"LDA": 2, "PBE0": 2, "ωB97M-V": 2, "Hartree–Fock": 2, "MP2": 2, "CCSD(T)": 2}, "next_configuration_eV": 0.72, "starts_tried": 17}, {"distance_Å": 1.2, "screening": 0.00364, "electrons": "32 σ, 32 π, 14 δ, 4 φ", "spin": 0, "S²": 1.01, "highest_filled_level_eV": -2.97, "dipole_D": -1.94, "spin_in_other_methods": {"LDA": 2, "PBE0": 2, "ωB97M-V": 2, "Hartree–Fock": 2, "MP2": 2, "CCSD(T)": 2}, "next_configuration_eV": 0.73, "starts_tried": 16}, {"distance_Å": 1.3, "screening": 0.00254, "electrons": "32 σ, 32 π, 14 δ, 4 φ", "spin": 0, "S²": 1.01, "highest_filled_level_eV": -2.87, "dipole_D": -1.8, "spin_in_other_methods": {"LDA": 2, "PBE0": 2, "ωB97M-V": 2, "Hartree–Fock": 2, "MP2": 2, "CCSD(T)": 2}, "next_configuration_eV": 0.74, "starts_tried": 16}, {"distance_Å": 1.4, "screening": 0.00176, "electrons": "32 σ, 32 π, 14 δ, 4 φ", "spin": 0, "S²": 1.01, "highest_filled_level_eV": -2.85, "dipole_D": -1.77, "spin_in_other_methods": {"LDA": 2, "PBE0": 2, "ωB97M-V": 2, "Hartree–Fock": 2, "MP2": 2, "CCSD(T)": 2}, "next_configuration_eV": 0.69, "starts_tried": 16}, {"distance_Å": 1.5, "screening": 0.00122, "electrons": "32 σ, 32 π, 14 δ, 4 φ", "spin": 0, "S²": 1.01, "highest_filled_level_eV": -2.86, "dipole_D": -1.81, "spin_in_other_methods": {"LDA": 2, "PBE0": 2, "ωB97M-V": 2, "Hartree–Fock": 2, "MP2": 2, "CCSD(T)": 2}, "next_configuration_eV": 0.39, "starts_tried": 16}, {"distance_Å": 1.6, "screening": 0.000856, "electrons": "32 σ, 32 π, 14 δ, 4 φ", "spin": 0, "S²": 1.01, "highest_filled_level_eV": -2.9, "dipole_D": -1.89, "spin_in_other_methods": {"LDA": 2, "PBE0": 2, "ωB97M-V": 2, "Hartree–Fock": 2, "MP2": 2, "CCSD(T)": 2}, "next_configuration_eV": 0.13, "starts_tried": 19}, {"distance_Å": 1.8, "screening": 0.000421, "electrons": "32 σ, 33 π, 13 δ, 4 φ", "spin": 2, "S²": 2.18, "highest_filled_level_eV": -3.02, "dipole_D": -2.28, "next_configuration_eV": 0.24, "starts_tried": 20}, {"distance_Å": 2.0, "screening": 0.000221, "electrons": "32 σ, 33 π, 13 δ, 4 φ", "spin": 2, "S²": 2.18, "highest_filled_level_eV": -3.24, "dipole_D": -2.05, "next_configuration_eV": 0.16, "starts_tried": 20}, {"distance_Å": 2.2, "screening": 0.000133, "electrons": "32 σ, 33 π, 13 δ, 4 φ", "spin": 2, "S²": 2.17, "highest_filled_level_eV": -3.33, "dipole_D": -1.82, "next_configuration_eV": 0.04, "starts_tried": 20}, {"distance_Å": 2.4, "screening": 8.75e-05, "electrons": "32 σ, 34 π, 12 δ, 4 φ", "spin": 2, "S²": 2.1, "highest_filled_level_eV": -3.52, "dipole_D": -1.31, "next_configuration_eV": 0.02, "starts_tried": 19}, {"distance_Å": 2.6, "screening": 5.8e-05, "electrons": "32 σ, 34 π, 12 δ, 4 φ", "spin": 2, "S²": 2.11, "highest_filled_level_eV": -3.58, "dipole_D": -0.99, "next_configuration_eV": 0.02, "starts_tried": 19}, {"distance_Å": 2.8, "screening": 4.08e-05, "electrons": "32 σ, 34 π, 12 δ, 4 φ", "spin": 2, "S²": 2.12, "highest_filled_level_eV": -3.61, "dipole_D": -0.72, "next_configuration_eV": 0.01, "starts_tried": 20}, {"distance_Å": 3.0, "screening": 2.86e-05, "electrons": "32 σ, 33 π, 13 δ, 4 φ", "spin": 2, "S²": 2.02, "highest_filled_level_eV": -3.68, "dipole_D": -0.73, "next_configuration_eV": 0.01, "starts_tried": 21}, {"distance_Å": 3.25, "screening": 1.59e-05, "electrons": "32 σ, 33 π, 13 δ, 4 φ", "spin": 2, "S²": 2.02, "highest_filled_level_eV": -3.71, "dipole_D": -0.47, "next_configuration_eV": 0.02, "starts_tried": 21}]}, "convergence_with_the_basis": [{"distance_Å": 0.35, "r²SCAN_eV": {"double_zeta": 2973.6, "triple_zeta": 2941.1, "quadruple_zeta": 2937.6}, "triple_over_quadruple_in_%": 0.1}, {"distance_Å": 0.7, "r²SCAN_eV": {"double_zeta": 327.9, "triple_zeta": 322.2, "quadruple_zeta": 321.5}, "triple_over_quadruple_in_%": 0.2}, {"distance_Å": 1.2, "r²SCAN_eV": {"double_zeta": 32.0, "triple_zeta": 31.47, "quadruple_zeta": 31.32}, "triple_over_quadruple_in_%": 0.5}, {"distance_Å": 1.8, "r²SCAN_eV": {"double_zeta": 2.459, "triple_zeta": 2.426, "quadruple_zeta": 2.415}, "triple_over_quadruple_in_%": 0.4}], "against_VASP": {"about": "How close VASP's PAW files can come. These are other runs than those above: r²SCAN without spin and with Fermi smearing of 0.3 eV, for the pair and its atoms, so that both codes treat spin and occupations alike. The values are free energies. VASP had its PBE-made files, a cubic box of 11 Å and the stated cutoff. Its error is against PySCF with all electrons, and includes those of its frozen cores, its overlapping spheres, its cutoff and its box, and that of PySCF's basis. The box's reached 3.5% in tests with Cs, at 3 eV. VASP's error is given as a percentage only where the all-electron repulsion is over 3 eV. A null is a run that didn't converge or finish, as VASP's may not where its spheres overlap far.", "values": [{"distance_Å": 0.9, "all_electrons_eV": 117.9, "VASP_eV": {"Ne and Hf at 400 eV": 71.71, "Ne and Hf_pv at 400 eV": 143.4, "Ne_GW and Hf_sv_GW at 900 eV": 133.6}, "error_in_%": {"Ne and Hf at 400 eV": -39.2, "Ne and Hf_pv at 400 eV": 21.6, "Ne_GW and Hf_sv_GW at 900 eV": 13.3}}, {"distance_Å": 1.0, "all_electrons_eV": 75.37, "VASP_eV": {"Ne and Hf at 400 eV": 46.76, "Ne and Hf_pv at 400 eV": 92.23, "Ne_GW and Hf_sv_GW at 900 eV": 84.48}, "error_in_%": {"Ne and Hf at 400 eV": -38.0, "Ne and Hf_pv at 400 eV": 22.4, "Ne_GW and Hf_sv_GW at 900 eV": 12.1}}, {"distance_Å": 1.1, "all_electrons_eV": 48.76, "VASP_eV": {"Ne and Hf at 400 eV": 30.12, "Ne and Hf_pv at 400 eV": 58.22, "Ne_GW and Hf_sv_GW at 900 eV": 53.22}, "error_in_%": {"Ne and Hf at 400 eV": -38.2, "Ne and Hf_pv at 400 eV": 19.4, "Ne_GW and Hf_sv_GW at 900 eV": 9.1}}, {"distance_Å": 1.2, "all_electrons_eV": 31.52, "VASP_eV": {"Ne and Hf at 400 eV": 19.44, "Ne and Hf_pv at 400 eV": 35.97, "Ne_GW and Hf_sv_GW at 900 eV": 33.5}, "error_in_%": {"Ne and Hf at 400 eV": -38.3, "Ne and Hf_pv at 400 eV": 14.1, "Ne_GW and Hf_sv_GW at 900 eV": 6.3}}, {"distance_Å": 1.3, "all_electrons_eV": 20.29, "VASP_eV": {"Ne and Hf at 400 eV": 12.86, "Ne and Hf_pv at 400 eV": 21.92, "Ne_GW and Hf_sv_GW at 900 eV": 21.21}, "error_in_%": {"Ne and Hf at 400 eV": -36.6, "Ne and Hf_pv at 400 eV": 8.0, "Ne_GW and Hf_sv_GW at 900 eV": 4.5}}, {"distance_Å": 1.4, "all_electrons_eV": 13.04, "VASP_eV": {"Ne and Hf at 400 eV": 8.838, "Ne and Hf_pv at 400 eV": 13.36, "Ne_GW and Hf_sv_GW at 900 eV": 13.53}, "error_in_%": {"Ne and Hf at 400 eV": -32.2, "Ne and Hf_pv at 400 eV": 2.5, "Ne_GW and Hf_sv_GW at 900 eV": 3.8}}, {"distance_Å": 1.5, "all_electrons_eV": 8.396, "VASP_eV": {"Ne and Hf at 400 eV": 6.266, "Ne and Hf_pv at 400 eV": 8.284, "Ne_GW and Hf_sv_GW at 900 eV": 8.659}, "error_in_%": {"Ne and Hf at 400 eV": -25.4, "Ne and Hf_pv at 400 eV": -1.3, "Ne_GW and Hf_sv_GW at 900 eV": 3.1}}, {"distance_Å": 1.6, "all_electrons_eV": 5.43, "VASP_eV": {"Ne and Hf at 400 eV": 4.465, "Ne and Hf_pv at 400 eV": 5.254, "Ne_GW and Hf_sv_GW at 900 eV": 5.54}, "error_in_%": {"Ne and Hf at 400 eV": -17.8, "Ne and Hf_pv at 400 eV": -3.2, "Ne_GW and Hf_sv_GW at 900 eV": 2.0}}, {"distance_Å": 1.8, "all_electrons_eV": 2.344, "VASP_eV": {"Ne and Hf at 400 eV": 2.171, "Ne and Hf_pv at 400 eV": 2.257, "Ne_GW and Hf_sv_GW at 900 eV": 2.314}}, {"distance_Å": 2.0, "all_electrons_eV": 1.105, "VASP_eV": {"Ne and Hf at 400 eV": 1.036, "Ne and Hf_pv at 400 eV": 1.072, "Ne_GW and Hf_sv_GW at 900 eV": 1.066}}]}, "notes_on_the_results": {"doubts": ["At 0.8, 0.9 Å a coupled-cluster amplitude is over 0.25, so one determinant describes the pair poorly, and MP2 and CCSD(T) are less sure there."]}, "run_times": ["a free atom's levels in PySCF, in r²SCAN and then Hartree–Fock, to choose its frozen core, 2 runs (1 atoms): 2 to 20 s each on 16 vCPUs (AMD EPYC).", "all-electron runs of a free atom in PySCF: a search of its configurations in r²SCAN, and then LDA, PBE0, ωB97M-V, Hartree–Fock, MP2 and CCSD(T), 2 runs (1 atoms): 15 to 361 s each on 16 vCPUs (AMD EPYC).", "all-electron runs of the pair at each distance in PySCF: a search of its configurations in r²SCAN, and then LDA, PBE0, ωB97M-V, Hartree–Fock, MP2 and CCSD(T) (2 atoms): 5,565 s on 32 vCPUs (AMD EPYC).", "a search of the pair's configurations, in all-electron Hartree–Fock in PySCF (2 atoms): 2,959 s on 16 vCPUs (Intel Xeon).", "all-electron runs of a free atom in PySCF, from each high-spin filling of its s and d orbitals: r²SCAN, LDA, PBE0, ωB97M-V, Hartree–Fock, MP2 and CCSD(T) (1 atoms): 365 s on 16 vCPUs (Intel Xeon).", "all-electron r²SCAN single points without spin in PySCF, of the pair and its atoms (2 atoms): 153 s on 16 vCPUs (AMD EPYC)."]}